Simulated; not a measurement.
{"formula": "Pd2ZrIn", "space_group": "Fm-3m", "property": "relaxed structure and ground state", "method": {"name": "revPBE+D3", "program": "dft", "in_general": "The crystal is relaxed with density functional theory in a plane-wave PAW code, using revPBE+D3, with spin. That is revPBE, a GGA functional, with the D3(BJ) correction for dispersion forces. DFT starts from a learned potential's guess (PET-MAD or PET-OMat) where that lies near the starting structure, and from the starting structure too where the guess goes far. A few collinear magnetic orders are tried wherever a moment survives, and the relaxation keeps the starting symmetry unless such an order lowers it. All this is at 0 K, for perfectly ordered crystals, without zero-point energy, spin–orbit coupling or a Hubbard U."}, "structure": {"cell": {"a": 6.512}, "sites": [["Pd", "8c", 0.25, 0.25, 0.25], ["Zr", "4a", 0, 0, 0], ["In", "4b", 0.5, 0.5, 0.5]], "relaxed_in": "revPBE+D3", "starting_structure": "a calculated one from the Materials Cloud three-dimensional crystals database, as copied in the data set Massive Atomic Diversity", "before_relaxation": {"space_group": "Fm-3m", "cell": {"a": 6.531}, "sites": [["Pd", "8c", 0.25, 0.25, 0.25], ["Zr", "4a", 0, 0, 0], ["In", "4b", 0.5, 0.5, 0.5]]}}, "values": {"volume_Å3_per_atom": 17.26, "density_g_per_cm3": 10.08, "formation_energy_eV_per_atom": -0.721, "band_gap_eV": 0.0, "magnetic_order": "none"}, "notes_on_the_results": {"notes": ["Relaxed Pd₂ZrIn: space group Fm-3m, 4 atoms in the primitive cell, 17.26 Å³ per atom, 10.08 g/cm³", "Neighbours: Pd has 4 Zr at 2.82 Å, 4 In at 2.82 Å and 6 Pd at 3.26 Å. Zr has 8 Pd at 2.82 Å and 6 In at 3.26 Å. In has 8 Pd at 2.82 Å and 6 Zr at 3.26 Å.", "Formation energy: −0.721 eV per atom, from fcc Pd (space group Fm-3m), hcp Zr (space group P6_3/mmc) and fcc In (space group Fm-3m, not its usual form).", "Magnetism: no moments. No lower state came from starting with parallel or opposed spins.", "Band gap (revPBE+D3): none, so it is a metal. The density of states at the Fermi level, averaged over about 0.1 eV, is 0.69 per eV per atom."]}, "run_times": {"this_calculation": ["revPBE+D3 single point, 7 runs: from 3 s (4 atoms, 5×5×5 k-mesh, spin-polarised) to 6 s (8 atoms, 256 k-points, spin-polarised, light settings) on 4 vCPUs (AMD EPYC), summing to 29 s.", "revPBE+D3 relaxation, 2 runs (4 atoms): 5 s (8×8×8 k-mesh, 5 steps) and 7 s (15×15×15 k-mesh, 4 steps) on 4 vCPUs (AMD EPYC).", "revPBE+D3 single point with band energies (4 atoms, 9×9×9 k-mesh, bands at 108 k-points): 4 s on 4 vCPUs (AMD EPYC).", "s-dftd3, D3 dispersion energies at several volumes (4 atoms): 2 s on 4 vCPUs (AMD EPYC).", "Together these used 3.1 vCPU-minutes."]}}